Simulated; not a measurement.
{"formula": "La2NiGa7", "space_group": "P-4m2", "property": "Bader charges", "method": {"name": "r²SCAN, with Bader's analysis of the density", "program": "our DFT code", "known_error": "In our tests on over 100 crystals, our DFT code's and VASP's mean charges of an element differed by 0.01 e in the median, and by about 0.3 e at most, in perchlorates, where our DFT code's match a calculation with all the electrons."}, "notes": ["Sites are numbered by element in the order of the structure's list, and are given only where an element's atoms differ by 0.05 e or more.", "A Bader charge is not an oxidation state: in a salt it's usually smaller, and in an alloy it also counts how the atoms share the space.", "Our own script averages the atoms' charges, and gives any maximum of the density on a bond between two like atoms of a non-metal or metalloid to those atoms.", "Electrons between the atoms, as in an electride, count as an atom's unless the density has a maximum there."], "values": {"mean_charges_e": {"La": 1.45, "Ni": -0.54, "Ga": -0.34}, "charges_of_unlike_sites_e": {"Ga1": -0.21, "Ga2": -0.25, "Ga3": -0.24, "Ga4": -0.47, "Ga5": -0.36}, "mean_basin_volumes_Å3": {"La": 22.7, "Ni": 16.8, "Ga": 18.8}}, "structure": {"cell": {"a": 4.308, "c": 10.43}, "sites": [["La", "2g", 0, 0.5, 0.2422], ["Ni", "1a", 0, 0, 0], ["Ga", "1b", 0.5, 0.5, 0], ["Ga", "1c", 0.5, 0.5, 0.5], ["Ga", "1d", 0, 0, 0.5], ["Ga", "2g", 0, 0.5, 0.6388], ["Ga", "2g", 0, 0.5, 0.8803]], "relaxed_in": "r²SCAN", "starting_structure": "a calculated one from the Alexandria database"}, "ground_state": {"method": "r²SCAN", "program": "our DFT code", "energy_above_hull_meV_per_atom": 63, "magnetic_order": "none"}, "notes_on_the_results": {"notes": ["The remaining notes are on the crystal's structure and ground state.", "The crystal lies 63 meV per atom above another structure of this formula, one built by analogy with a form of La₂NiAl₇, in space group I4_1md."]}, "run_times": {"this_property": ["Our DFT code, r²SCAN single point with Bader charges (10 atoms, 432 k-points): 89 s on 4 vCPUs (Intel Xeon)."]}}